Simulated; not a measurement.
{"formula": "Sc6CoRh2", "space_group": "Fmmm", "property": "plasma frequency and Fermi velocity", "method": {"name": "r²SCAN", "program": "The DFT code and BoltzTraP2 26.3.1", "known_error": "In our tests on 28 metals, its plasma frequencies missed the measured ones by 13% in the median and were mostly too high, most of all in the magnets Fe and FeSn, at 1.7 and 2.6 times the measured."}, "notes": ["BoltzTraP2 interpolated the bands from 1472 irreducible k-points. The sums over the Fermi surface are at 300 K, without spin–orbit coupling. The plasma frequency is Drude's, unscreened. All electrons are taken to have one mean free path λ, which isn't calculated. Correlations that make electrons heavier are left out.", "These are the figures of the magnetic order that is given, and can change much with that order.", "The remaining notes are on the crystal's structure and ground state.", "r²SCAN puts the magnetic metals Cr, Fe and Co too low in energy beside many of their compounds, so one that has been made can seem unstable, most of all where that element is among its competing phases.", "r²SCAN can give a metal moments that are too large, or that the real one lacks, and can choose the wrong order."], "values": {"plasma_frequency_eV": 2.56, "rms_fermi_velocity_1e5_m_per_s": 2.73, "resistivity_times_mean_free_path_1e-16_ohm_m2": 23.0, "lowest_plasma_frequency_eV": 2.37, "highest_plasma_frequency_eV": 2.81, "resistivity_times_mean_free_path_along_best_axis_1e-16_ohm_m2": 21.2, "resistivity_times_mean_free_path_along_worst_axis_1e-16_ohm_m2": 25.2, "spin_polarisation_of_current_percent": 67}, "structure": {"cell": {"a": 4.57, "b": 11.202, "c": 13.731}, "sites": [["Sc", "8h", 0, 0.3614, 0], ["Sc", "16m", 0, 0.1385, 0.1655], ["Co", "4a", 0, 0, 0], ["Rh", "8i", 0, 0, 0.3334]], "relaxed_in": "r²SCAN", "starting_structure": "a calculated one from the Alexandria database"}, "ground_state": {"method": "r²SCAN", "program": "dft", "energy_above_hull_meV_per_atom": 45, "magnetic_order": "ferromagnetic"}, "notes_on_the_results": {"notes": ["The plasma frequency is 2.81 eV along b, 2.49 along a and 2.37 along c, with a root mean square of 2.56.", "The resistivity times λ is 21.2 × 10⁻¹⁶ Ω m² along b, 22.9 along a and 25.2 along c, with a harmonic mean of 23.0.", "The mean plasma frequency is 2.34 eV for the majority spin and 1.04 eV for the minority spin, which add in squares. In these sums the two spins have 0.58 and 0.08 states per eV and atom, with root-mean-square velocities of 2.66 and 3.24 × 10⁵ m/s. With one relaxation time, the current's spin polarisation is 67%, in favour of the majority spin."]}, "run_times": {"this_property": ["r²SCAN single point with band energies, 9 runs (9 atoms, 648 k-points, spin-polarised): from 32 s (bands at 218 k-points) to 2.0 min (bands at 490 k-points) on 16 vCPUs (Intel Xeon), summing to 9.7 min.", "BoltzTraP2, band interpolation and Boltzmann transport, 4 runs (9 atoms, 12 bands): from 3 s (90 irreducible k-points) to 14 s (1,472 irreducible k-points) on 4 vCPUs (AMD EPYC), summing to 24 s.", "Together these used 2.6 vCPU-hours."]}}